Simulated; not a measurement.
{"formula": "CaLa2Sn9", "space_group": "P4/mmm", "property": "plasma frequency and Fermi velocity", "method": {"name": "r²SCAN", "program": "The DFT code and BoltzTraP2 26.3.1", "known_error": "In our tests on 28 metals, its plasma frequencies missed the measured ones by 13% in the median and were mostly too high, most of all in the magnets Fe and FeSn, at 1.7 and 2.6 times the measured."}, "notes": ["BoltzTraP2 interpolated the bands from 2842 irreducible k-points. The sums over the Fermi surface are at 300 K, without spin–orbit coupling. The plasma frequency is Drude's, unscreened. All electrons are taken to have one mean free path λ, which isn't calculated. Correlations that make electrons heavier are left out.", "The remaining notes are on the crystal's structure and ground state.", "r²SCAN puts grey tin, the reference for Sn, about 0.1 eV per atom too far below white tin, the metal (against the real difference in Mehl et al., arXiv:2010.07168). So a metal's formation energy can be about 0.1 eV too high for each Sn atom, as our fit to measured intermetallics also finds, with a wide scatter. That changes its energy above the hull only where elemental Sn is a competing phase."], "values": {"plasma_frequency_eV": 6.11, "rms_fermi_velocity_1e5_m_per_s": 8.64, "resistivity_times_mean_free_path_1e-16_ohm_m2": 12.4, "lowest_plasma_frequency_eV": 6.03, "highest_plasma_frequency_eV": 6.25, "resistivity_times_mean_free_path_along_best_axis_1e-16_ohm_m2": 11.8, "resistivity_times_mean_free_path_along_worst_axis_1e-16_ohm_m2": 12.6}, "structure": {"cell": {"a": 4.782, "c": 14.321}, "sites": [["Ca", "1a", 0, 0, 0], ["La", "2g", 0, 0, 0.3336], ["Sn", "1c", 0.5, 0.5, 0], ["Sn", "2e", 0, 0.5, 0.5], ["Sn", "2h", 0.5, 0.5, 0.3301], ["Sn", "4i", 0, 0.5, 0.1622]], "relaxed_in": "r²SCAN", "starting_structure": "a calculated one from the Alexandria database"}, "ground_state": {"method": "r²SCAN", "program": "dft", "energy_above_hull_meV_per_atom": 19, "magnetic_order": "none"}, "notes_on_the_results": {"notes": ["The plasma frequency is 6.03 eV in the ab plane and 6.25 along c, with a root mean square of 6.11. On their own k-mesh, these sums have 0.52 states per eV and atom at the Fermi level.", "The resistivity times λ is 12.6 × 10⁻¹⁶ Ω m² in the ab plane and 11.8 along c, with a harmonic mean of 12.4."]}, "run_times": {"this_property": ["r²SCAN single point with band energies (12 atoms, 128 k-points, bands at 40 k-points): 22 s on 4 vCPUs (AMD EPYC).", "r²SCAN single point with band energies, 11 runs (12 atoms, 128 k-points): from 11 s (bands at 72 k-points) to 71 s (bands at 1,421 k-points) on 16 vCPUs, summing to 6.8 min.", "BoltzTraP2, band interpolation and Boltzmann transport, 6 runs (12 atoms, 8 bands): from 6 s (40 irreducible k-points) to 65 s (2,842 irreducible k-points) on 4 vCPUs (Intel Xeon), summing to 1.9 min.", "Together these used 2.0 vCPU-hours."]}}